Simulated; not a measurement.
{"formula": "ZnPt3O6", "space_group": "Cmmm", "property": "vacancy", "of": {"defect": "Zn vacancy", "charge": 0}, "method": {"name": "r²SCAN supercell, relaxed in a fixed cell", "program": "dft", "known_error": "In 25 pure metals the vacancy's energy was 0.3 eV from the measured one on average and up to 1.1 eV off, and five vacancies other than O's in compounds with a gap were 0.2 to 1.1 eV too low; no alloy or metallic compound was checked, and of magnetic compounds only two oxides, whose O vacancies were 0.3 and 0.9 eV too high."}, "notes": ["It is in a supercell of 120 atoms that repeats every 11.9 Å.", "In the compound the chemical potential of Zn is at most its element's, and wherever it is lower, the vacancy costs less by as much.", "Only the neutral defect was calculated, though in a crystal with a gap a charged one may cost less.", "The values leave out spin–orbit coupling.", "The remaining notes are on the crystal's structure and ground state.", "The gap of an oxide of Zn, Cd, In or tetravalent Sn in r²SCAN is often half the real one."], "caution": "Some of these results are doubtful; see the notes after them.", "structure": {"cell": {"a": 7.112, "b": 9.937, "c": 3.173}, "sites": [["Zn", "2a", 0, 0, 0], ["Pt", "2b", 0.5, 0, 0], ["Pt", "4f", 0.25, 0.25, 0.5], ["O", "4j", 0, 0.1493, 0.5], ["O", "8p", 0.211, 0.3722, 0]], "relaxed_in": "r²SCAN", "starting_structure": "a calculated one from the Materials Project"}, "values": {"formation_energy_with_its_atom_put_in_its_element_eV": 3.12, "the_same_with_no_atom_moved_eV": 3.72, "element_as": "hcp Zn (space group P6_3/mmc)", "change_of_net_moment_muB": 0.0}, "ground_state": {"method": "r²SCAN", "program": "dft", "energy_above_hull_meV_per_atom": 0, "magnetic_order": "none"}, "notes_on_the_results": {"notes": ["Relaxing moves the nearest atoms: 8 O by 0.02 to 0.13 Å outwards.", "The crystal's gap in r²SCAN is 0.55 eV, and the vacancy leaves 2.0 holes in the valence band or near it. Electrons or holes crowd the band of so small a cell, and an estimate of that, 0.68 eV, has been taken off the energy. Even so, the vacancy's energy can lie 0.5 eV from a lone one's.", "Many real oxides, nitrides and halides trap a hole on one or two anions beside a cation's vacancy, and a functional without exact exchange tends to spread it. So such a vacancy's empty levels may lie much deeper in the gap, and nothing here shows that it is a shallow acceptor.", "A learned potential (PET-OMat) gave DFT its first guess, and found no other low minimum by pushing the atoms around this vacancy. Four further starting structures for DFT had a new bond between two of the vacancy's anions. Those gave no clearly lower form."]}, "run_times": {"this_property": ["The learned potential PET-OMat, relaxations of a supercell with a vacancy (119 atoms, 1 defect position): 77 s on 16 vCPUs (AMD EPYC).", "r²SCAN relaxation in a fixed cell, 6 runs (2×2×2 k-mesh): from 29 s (120 atoms, 4 steps) to 95 s (119 atoms, 8 steps) on 16 vCPUs (AMD EPYC), summing to 5.1 min.", "r²SCAN single point, 12 runs (119 atoms): from 22 s (2×2×2 k-mesh) to 92 s (2×2×2 k-mesh, spin-polarised) on 16 vCPUs (AMD EPYC), summing to 9.9 min.", "r²SCAN single point (10 atoms, 96 k-points): 5 s on 4 vCPUs (AMD EPYC).", "Together these used 4.4 vCPU-hours.", "Its runs, timed or not, include those on the perfect crystal, but not any shared ones behind its element's energy."]}}